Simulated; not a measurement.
{"formula": "Y3CoGa3", "space_group": "C2/m", "property": "relaxed structure and formation energy", "method": {"name": "r²SCAN", "program": "dft", "known_error": "On magnetic metals in our tests, it missed measured formation enthalpies by 0.08 eV per atom and volumes by 2% on average. Its competing phases and elements may have used any of our builds. Put on one zero, their energies agreed within 0.13 meV per atom in nine of ten, but about one magnetic run in fifty ended in another state."}, "notes": ["A learned potential took the relaxation's first steps, and DFT finished it. No distortion of lower symmetry was looked for, except any that an order of spins or orbitals brings, so the crystal may be unstable against one.", "The hull is built from a list of measured and predicted phases of these elements, in the same method. Most of those were relaxed by a learned potential and then loosely by DFT, which in a few left the potential's cell as it was.", "In our tests the cohesive energies of 22 transition metals missed by 0.4 eV per atom on average, and a compound carries its elements' errors in proportion.", "The states at the Fermi level are averaged over about 0.1 eV.", "A label such as Y1 counts that element's sites, in the structure's order.", "The formation energy is relative to hcp Y (ferromagnetic in r²SCAN, unlike the real metal; the moments lower that metal by about 40 meV per Y atom), ferromagnetic fcc Co (lower in r²SCAN than its usual form) and α-Ga.", "Our list of phases has no other structure of this formula, so none was compared.", "r²SCAN puts the magnetic metals Cr, Fe and Co too low in energy beside many of their compounds, so one that has been made can seem unstable, most of all where that element is among its competing phases. In our tests, the formation energies of CoSb, Co₂P, Zr₂Co, HfCo₂, FeGe, FeSi and Cr₃Si lay about 0.1 to 0.2 eV per atom above measured ones, but those of Pt's alloys with Cr or Fe (CrPt₃, FePt, FePt₃ and Fe₃Pt) lay about as far below.", "r²SCAN can give a metal moments that are too large, or that the real one lacks, and can choose the wrong order."], "caution": "Some of these results are doubtful; see the notes after them.", "structure": {"cell": {"a": 10.698, "b": 4.287, "c": 14.121, "beta": 110.99}, "sites": [["Y", "4i", 0.0369, 0, 0.385], ["Y", "4i", 0.1014, 0, 0.9225], ["Y", "4i", 0.2476, 0, 0.2314], ["Co", "4i", 0.2575, 0, 0.5918], ["Ga", "4i", 0.3567, 0, 0.4563], ["Ga", "4i", 0.3889, 0, 0.9228], ["Ga", "4i", 0.4552, 0, 0.7616]], "relaxed_in": "r²SCAN", "before_relaxation": {"source": "a calculated one from the Alexandria database", "space_group": "C2/m", "cell": {"a": 10.816, "b": 4.218, "c": 14.109, "beta": 110.28}, "sites": [["Y", "4i", 0.0306, 0, 0.3851], ["Y", "4i", 0.1053, 0, 0.921], ["Y", "4i", 0.2435, 0, 0.2369], ["Co", "4i", 0.2561, 0, 0.5937], ["Ga", "4i", 0.3536, 0, 0.4582], ["Ga", "4i", 0.39, 0, 0.9229], ["Ga", "4i", 0.4586, 0, 0.7604]]}}, "values": {"formation_energy_eV_per_atom": -0.613, "energy_above_hull_meV_per_atom": 42, "cohesive_energy_eV_per_atom": 4.27, "band_gap_eV": 0.0, "states_at_fermi_level_per_eV_per_atom": 0.59, "unenhanced_sommerfeld_coefficient_mJ_per_K2_per_mol_of_atoms": 1.38, "density_g_per_cm3": 5.88, "volume_Å3_per_atom": 21.59, "magnetic_order": "antiferromagnetic", "kind_of_order_is_decided_in_this_method": true, "net_moment_μB_per_formula_unit": 0.0, "dimensions_of_bonding": 3, "is_polar": false, "nearest_neighbours_Å": {"Co–Ga": 2.44, "Ga–Ga": 2.59, "Y–Ga": 2.96}, "neighbours": {"Y1": "7 Ga at 3.00 to 3.27 Å, 4 Co (2 at 3.00, 1 at 3.03 and 1 at 3.28 Å) and 4 Y (1 at 3.61, 1 at 3.65 and 2 at 3.75 Å)", "Y2": "7 Ga at 3.04 to 3.13 Å and 6 Y at 3.58 to 3.81 Å", "Y3": "6 Ga at 2.96 to 3.15 Å, 2 Co at 3.31 Å and 6 Y at 3.58 to 3.80 Å", "Co": "4 Ga (2 at 2.44, 1 at 2.50 and 1 at 2.57 Å) and 6 Y at 3.00 to 3.31 Å", "Ga1": "3 Co (2 at 2.44 and 1 at 2.50 Å), 1 Ga at 2.87 Å and 6 Y at 2.96 to 3.27 Å", "Ga2": "2 Ga at 2.59 and 2.61 Å (106° apart) and 7 Y at 3.03 to 3.13 Å", "Ga3": "1 Co at 2.57 Å, 1 Ga at 2.61 Å (Co–Ga–Ga 115°) and 7 Y at 3.00 to 3.15 Å"}, "shortest_distances_of_other_pairs_Å": {"Co–Co": 3.32}, "lowest_mixture_of_other_formulas": [{"formula": "YGa", "space_group": "Cmcm", "share_of_atoms": 0.857, "formation_energy_eV_per_atom": -0.764, "structure_is_from": "the Materials Project"}, {"formula": "Co", "share_of_atoms": 0.143}], "energy_above_that_mixture_meV_per_atom": 42}, "notes_on_the_results": {"notes": ["The relaxed crystal is itself among the listed phases, one from Alexandria.", "A non-collinear magnetic order, of which none was calculated, is likely to be lower.", "In its magnetic order, a distortion shifts atoms by up to 0.04 Å, which is averaged out in the structure that is given."]}, "run_times": {"relaxation_and_ground_state": ["The learned potential PET-OMat, first guess at the structure, which DFT may not use (14 atoms): 8 s on 4 vCPUs (AMD EPYC).", "r²SCAN single point, 2 runs (14 atoms): 22 s (120 k-points, light settings) and 33 s (36 k-points, spin-polarised) on 4 vCPUs (AMD EPYC).", "r²SCAN single point, 20 runs (spin-polarised): from 13 s (14 atoms, 120 k-points, light settings) to 4.7 min (28 atoms, 162 k-points) on 16 vCPUs, summing to 24 min.", "r²SCAN relaxation, 2 runs (spin-polarised): 50 s (14 atoms, 144 k-points, 7 steps) and 1.9 min (28 atoms, 80 k-points, 5 steps) on 16 vCPUs (AMD EPYC).", "r²SCAN single point with band energies (28 atoms, 162 k-points, bands at 196 k-points, spin-polarised): 6.2 min on 16 vCPUs (AMD EPYC).", "Together these used 8.8 vCPU-hours."]}}